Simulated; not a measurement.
{"property": "capture of carriers at a defect's level", "host": "fluorite CaF₂", "formula": "CaF2", "space_group": "Fm-3m", "defect": "an interstitial F", "symbol": "F_i", "level": "(+1/0)", "series": ["Capture at the levels of F_i in fluorite CaF₂", "Capture at the (+1/0) level of F_i in fluorite CaF₂, alone and with a neighbouring defect", "Capture at the (+1/0) level of interstitials in fluorite CaF₂", "Capture at the (+1/0) level of interstitial F, in several hosts"], "method": "Every value is calculated by DFT, and not measured, in our plane-wave PAW DFT code. Each is under its method's name: the screened hybrid HSE06; DD-r²SCAN, which is r²SCAN with a share of 1/ε∞ = 0.456 of unscreened exact exchange; the middle-range hybrid HISS; or plain r²SCAN, whose gap is too narrow. The cell has 120 sites, on r²SCAN's lattice, with one mean-value k-point and smooth cutoffs centred on 510 eV (HSE06 and HISS) and 570 eV (DD-r²SCAN and r²SCAN). Each charge's start came from a search of many sites, shapes and spins in r²SCAN and HSE06, on an earlier build. HSE06 relaxed those starts. To find two states that a downhill path joins, one charge's structure is then given the other charge and relaxed. Each method relaxed both states at those spins, and followed each along the line through the minima, with closed shells kept unpolarised. Lower electronic states were searched for at both minima's structures, and not at the other points. The points take a looser SCF tolerance than the default, which moved a test's energy by under 0.2 meV. Where the carrier leaves its orbital on the defect, the difference of the two curves is extended as a straight line. Levels have Kumagai and Oba's correction (Phys. Rev. B 89, 195205), and count from that method's own band edges. The ions beyond the cell are added, as a second vibration that a point charge displaces, to the relaxation energies, Huang–Rhys factors, light, barriers and cross-sections. Cross-sections follow Alkauskas, Yan and Van de Walle (Phys. Rev. B 90, 075202), on each method's anharmonic curves. All take HSE06's electron–phonon coupling with the bands within 26 meV of the edge, uncorrected for the cell's charge, and a point charge's Sommerfeld factor at HSE06's harmonic mean mass. That analysis is by our own code. There is no spin–orbit coupling, dispersion term, vibrational entropy or narrowing of the gap by vibrations.", "lab_check": {"result": "This kind missed most of the marks that were set before it was compared with measurements. Only its levels passed. The figures are HSE06's, mostly for Si, Ge and GaN, and no gate oxide or silicon nitride was checked.", "levels": "Passed in HSE06 and DD-r²SCAN, and missed in the other two. 55 of 57 were found, and missed by 0.13 eV on average (10% of the gap), and by up to 0.67. DD-r²SCAN's missed by 0.13, HISS's by 0.18 and r²SCAN's by 0.28. Differences within a host missed by 0.14 eV, which is 90% of their mean size, though those over 0.2 eV had the right sign in 93% of pairs. The only three in oxides (Ga₂O₃ and ZnO) were all about 0.4 eV too shallow (34 to 71% of their depth). HSE06's gaps of GaN and AlN are 8% too narrow, and the other hybrids' 5 to 16% too wide. Oxides' gaps may be further off.", "relaxation_energies": "Missed. 20 were too large by 0.17 eV on average (53% of the measured mean), as an offset and not a factor, and the other hybrids' were larger still. In GaN about 0.07 eV of that comes from how the measured ones are defined. Changes within a host were good to 28%, and those over 0.1 eV had the right sign in 96% of pairs. Ten phonon energies were 37% too low, largely as they leave out the ions beyond the cell.", "light": "Missed. All 16 energies were too low, by 0.45 eV on average (17%; DD-r²SCAN's missed by 12% and HISS's by 11%) and by up to 1.3 in ZnO, though changes over 0.2 eV within a host all had the right sign. Ten widths in GaN were within 11% on average, but their order was unreliable.", "cross_sections": "Missed badly. 30 of 44 got a value. The 16 that release under three times their relaxation energy were off by a median factor of 10, and by up to 10⁵. The other 14 were off by a median factor of about 6,000, and by up to 10¹⁰ or more, nearly all too low, as were all 7 at attractive centres.", "barriers": "Missed. The cross-sections' own had a value for only 11, which missed by 0.02 eV on average, or as much as their size. Of the 16 classical barriers on the curves, 8 were under 0.1 eV, and the rest were 0.12 to 2.3 eV. So a high barrier or a small cross-section here doesn't show that the real capture is slow."}, "known_error": "A random sample, of 69 levels of 25 defects, was repeated in HSE06 in a cell about twice as large, at one k-point. In gaps over 2 eV the levels moved by 0.3% of the gap on average, the relaxation energies by 1.5% of their mean and the barriers by 5% of theirs. In narrower gaps those were 1.3%, 7% and 27%, the last mostly in a few cases. Cross-sections typically moved under twofold, but at worst by over 10⁵ (in Ge). By the later, fuller set of those repeats, about one in nine distances between the minima, and one in seven Huang–Rhys factors, moved by 10% or more. Searching 26 crossings in all coordinates changed their barriers by about 20% of their mean, and lowered 5 by over 0.1 eV. In a small cell, VASP's HSE06 repeated 172 sums of the two relaxation energies to 0.3% of their mean in the wider gaps, and to 0.5% in the narrower. In one more it ended in another electronic state, and was 55% higher. A barrier that rests on an extended curve is rough. Searching 61 defects again, with three times the random moves, found a lower state at 7 of their 183 stable charges (4%).", "definitions": "Q is the mass-weighted distance along the straight line from the higher charge's minimum (x = 0) to the lower's (x = 1). A charge's relaxation energy is its energy at the other's structure above its own minimum. Its phonon energy is from the cell's curvature along Q about that minimum, and its Huang–Rhys factor counts the phonons in its relaxation. A barrier on the curves is the least classical energy at which the two states meet, with the carrier at its band's edge. Tunnelling or a crossing off the line can make a real activation energy far lower, and a repulsive centre's field adds to it. Marcus's is (released − λ)²/4λ, for the mean relaxation energy λ, where the two are within twofold. A capture is inverted if it releases more than the final charge's relaxation energy. Light's energies are vertical ones, between the level and that band's edge. They're given where they lie in the gap and both charges keep the carrier on the defect, and don't show that it glows. A width is at half height, for a Gaussian. It takes one vibration along the line for all those in the cell, and so is narrower than they would give wherever soft and stiff ones both take part. A cross-section is for direct capture by many phonons alone, into one final structure, and is the coefficient over √(3kT/m), with the density-of-states mass. It leaves out capture through excited or hydrogen-like states, other vibrations, Auger capture and light, so a real one can be far larger. The carrier is taken to be in its band, though many oxides trap holes by themselves. A host's atom between the sites, with an empty site beside it, has sometimes just swung aside by about 1 Å, with its bonds whole. A small v is a vacancy.", "notes_with_values_in_HSE06_unless_they_name_another_method": ["Some of these results are doubtful; see the notes after them."], "band_gap_eV": {"HSE06": 9.44, "DD-r²SCAN": 12.76, "HISS": 10.6, "r²SCAN": 8.03}, "level_above_valence_band_eV": {"HSE06": 0.77, "DD-r²SCAN": 2.59, "HISS": 1.22, "r²SCAN": -0.15}, "distance_between_the_minima_u½Å": {"HSE06": 9.32, "DD-r²SCAN": 9.86, "HISS": 9.35, "r²SCAN": 9.42}, "longest_move_of_an_atom_Å": {"HSE06": 1.62, "DD-r²SCAN": 1.73, "HISS": 1.61, "r²SCAN": 1.73}, "part_of_each_relaxation_energy_from_ions_beyond_the_cell_eV": 0.56, "states": [{"charge": 1, "net_spin_μB": 0, "structure_in_HSE06": "One F lies between the sites, with 2 F at 1.87 to 2.09 Å and 2 Ca at 2.22 Å. One F lies between the sites, with 2 F at 1.87 to 2.09 Å and 2 Ca at 2.22 Å. A 4-fold site of F is empty, 1.05 Å from the F and 1.04 Å from the F. Those two atoms are 2.09 Å apart."}, {"charge": 0, "net_spin_μB": 1, "structure_in_HSE06": "One F lies between the sites, with 4 F at 1.93 to 2.42 Å and 3 Ca at 2.56 Å."}], "electron_capture": {"reaction": "F_i(+1) + e⁻ → F_i(0)", "centre": "attractive", "energy_released_eV": {"HSE06": 8.67, "DD-r²SCAN": 10.17, "HISS": 9.37, "r²SCAN": 8.18}}, "hole_capture": {"reaction": "F_i(0) + h⁺ → F_i(+1)", "centre": "neutral", "energy_released_eV": {"HSE06": 0.77, "DD-r²SCAN": 2.59, "HISS": 1.22, "r²SCAN": -0.15}}, "agreement_between_methods": {"the_level_lies": {"in the gap's lower half": "HSE06, DD-r²SCAN and HISS", "outside the gap": "r²SCAN"}}, "atoms_in_HSE06": {"bonds_and_near_distances_that_change_most_Å_from_+1_to_0": ["Ca2–F1 3.277 → 2.404", "F1–Ca1 3.272 → 2.404", "F1–F3 1.87 → 2.69", "F2–Ca3 3.277 → 2.558", "F2–F4 1.87 → 2.42", "F2–Ca1 2.215 → 2.560", "Ca2–F2 2.216 → 2.557", "F3–Ca4 2.662 → 2.340"], "columns": "atom | place at x = 0, in Å from the defect's middle | move to x = 1, in Å | moments at x = 0 and 1, in μB | Bader charges likewise", "nearest_atoms": ["F1 | 0.00 1.04 0.00 | 0.03 -1.07 0.04 | -0.46 0.33 | -0.40 -0.60", "F2 | 0.01 -1.05 0.01 | 1.14 -0.10 1.14 | 0.45 0.62 | -0.40 -0.32", "F3 | -0.01 2.92 0.00 | -0.01 -0.26 -0.01 | -0.43 0.00 | -0.49 -0.85", "F4 | -0.01 -2.92 -0.01 | -0.09 0.10 -0.09 | 0.43 0.00 | -0.49 -0.85", "Ca1 | 1.54 -1.39 -1.55 | -0.14 -0.01 0.17 | 0.00 0.00 | 1.70 1.72", "Ca2 | -1.55 -1.40 1.54 | 0.16 -0.01 -0.14 | 0.00 0.00 | 1.70 1.72", "Ca3 | 1.54 1.40 1.55 | -0.14 -0.02 -0.14 | 0.00 0.00 | 1.70 1.72", "Ca4 | -1.55 1.39 -1.55 | 0.13 0.02 0.14 | 0.00 0.01 | 1.70 1.71", "F5 | -2.67 0.00 -0.01 | 0.01 0.01 0.00 | 0.00 0.00 | -0.85 -0.85", "F6 | -0.01 0.00 -2.68 | -0.01 0.01 0.02 | 0.00 0.00 | -0.85 -0.86", "F7 | -0.01 0.00 2.67 | -0.09 0.09 0.14 | 0.00 0.00 | -0.85 -0.85", "F8 | 2.67 0.01 0.00 | 0.14 0.08 -0.09 | 0.00 0.00 | -0.85 -0.85"]}, "host_crystal": {"primitive_cell_Å": ["2.7193 -2.7193 0.0000", "-2.7193 0.0000 -2.7193", "2.7193 2.7193 0.0000"], "supercell_matrix": [[-4, -3, -1], [-2, 2, 1], [-2, -3, -4]], "nearest_image_Å": 12.8, "means_over_directions_in_r²SCAN": {"optical_permittivity": 2.19, "static_permittivity": 7.24, "mean_longitudinal_optical_phonon_meV": 59}, "masses_of_one_band_and_valley_in_HSE06": {"electron": {"density_of_states": 0.55, "harmonic_mean": 0.55}, "hole": {"density_of_states": 3.4, "harmonic_mean": 1.9}}}, "notes_on_the_results": {"notes_with_values_in_HSE06_unless_they_name_another_method": ["In the search for starts F_i(+1) had another spin within 0.1 eV, so its spin is undecided.", "F_i(+1) has opposed moments, and may be a broken-symmetry stand-in for its true spin state.", "In HSE06, DD-r²SCAN, HISS and r²SCAN the carrier couldn't be followed, since in HSE06 another atom's moment also reverses between the two states, so there are no curves.", "In r²SCAN the level lies outside the gap, so one of the two charges would give up its carrier to a band."]}, "run_times": ["HSE06 relaxation and search for lower electronic states in our DFT code, 3 runs (121 atoms): 19 to 35 s each on one H100.", "HSE06 in our DFT code: both charges' relaxations, the points of both curves, and the searches for lower electronic states (121 atoms): 287 s on one H100.", "HSE06 relaxation of the perfect supercell, and band edges in the primitive cell, in our DFT code (120 atoms): 10 s on one H100.", "HSE06 electron–phonon couplings with the band edges in our DFT code (121 atoms): 99 s on one H100.", "DD-r²SCAN in our DFT code: both charges' relaxations, the points of both curves, and the searches for lower electronic states (121 atoms): 439 s on one H100.", "DD-r²SCAN relaxation of the perfect supercell, and band edges in the primitive cell, in our DFT code (120 atoms): 18 s on one H100.", "HISS in our DFT code: both charges' relaxations, the points of both curves, and the searches for lower electronic states (121 atoms): 291 s on one H100.", "HISS relaxation of the perfect supercell, and band edges in the primitive cell, in our DFT code (120 atoms): 21 s on one H100.", "r²SCAN in our DFT code: both charges' relaxations, the points of both curves, and the searches for lower electronic states (121 atoms): 1,113 s on 32 vCPUs (AMD EPYC 9755).", "r²SCAN relaxation of the perfect supercell, and band edges in the primitive cell, in our DFT code (120 atoms): 43 s on 32 vCPUs (Intel Xeon)."]}